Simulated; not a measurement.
{"reaction": "Co(acac)(cod) + NH3 → Co(NH2)(cod) + Hacac", "what": "Exchange of acac in (acetylacetonato)(1,5-cyclooctadiene)cobalt with NH3, in the gas", "ligands": {"acac": "acetylacetonato", "cod": "1,5-cyclooctadiene", "NH2": "amido"}, "about": "Each species is calculated as one uncharged molecule in vacuum, in its lowest form found, whatever its form in a real solid, liquid or vapour. Molecules are chosen to fill series, and some have never been made.", "series": ["Exchange of acac in M(acac)(cod) with NH3, in the gas", "Exchange of X in Co(cod)X with NH3, in the gas"], "method": {"program": "The DFT code, in Gaussian basis sets, with all electrons and scalar relativity (X2C).", "structures": "Shapes, conformers and spins were searched with the learned potential OrbMol-v2. The lowest few of each spin were then relaxed in PBE0-D3(BJ), which also gave the harmonic vibrations. That used x2c-TZVPPall on C and H, and the energies' basis on other atoms.", "energies": "Single points on those structures, each with a search for lower electronic states, in x2c-TZVPPall (quadruple zeta from K on) with added diffuse functions, and with no counterpoise correction. Open shells are unrestricted, and so is a singlet where that lowers it. Each species has the spin that is lowest in ωB97M-V, which is the main method. ωB97M(2) is a double hybrid. Its second-order term can fail badly for a partly filled d shell, above all in the first row.", "thermal_terms": "An ideal gas at 1 bar, of rigid rotors with PBE0-D3(BJ)'s unscaled harmonic vibrations. The entropy of modes under about 100 cm⁻¹ is damped by Grimme's formula. Only one conformer counts, so entropies and free energies of floppy molecules are rough. All the methods share these terms, and the spin–orbit shift.", "charges_and_bond_orders": "Intrinsic charges and spin populations come from the DFT code's own form of intrinsic atomic orbitals, and bond orders are Wiberg–Mayer indices in similar orbitals.", "spin_orbit_coupling": "Only degenerate radicals' first-order lowering is counted, from their PBE0 orbitals, or for a free atom from the DFT code's built-in PBE atom."}, "check_against_measurements": "This reaction counts as unchecked, as the check had too few cases like it. On 30 measured exchange enthalpies (nearly all the mean, per ligand, of replacing all of a centre's halides, methyls or hydrides with HF or water), ωB97M-V is off by a mean of 5 kJ/mol (11%), and passes the marks that were set beforehand.", "check_of_the_search": "Of 139 random reactions that were searched again, with 2.5 times the effort and other random starts, 0 of 263 species and 2 of 32 saddles came out over 4 kJ/mol lower. The largest fall in a barrier was 41 kJ/mol (13%). The reaction enthalpies moved by a mean of 0.1 kJ/mol (0.04%). That leaves out 1 whose repeat hadn't ended.", "doubts": ["Some of these results are doubtful; see the notes after them."], "products_less_reactants": {"enthalpy_at_298_K_kJ_per_mol": {"ωB97M-V": 146.6, "PBE0-D3(BJ)": 135.5, "r²SCAN-D4": 144.0, "ωB97M(2)": 151.1}, "agreement": "The 4 values agree on its sign. They span 16 kJ/mol, or 11% of ωB97M-V's.", "its_parts_kJ_per_mol": {"ωB97M-V electronic energy": 149.5, "spin–orbit shift": 0.0, "PBE0-D3(BJ) zero-point energy": 1.0, "heating to 298 K": -3.9}, "PBE0-D3(BJ)_entropy_at_298_K_J_per_mol_K": 49, "ωB97M-V_Gibbs_energy_at_1_bar_kJ_per_mol": {"298 K": 132, "500 K": 120, "700 K": 108}, "D3(BJ)_dispersion's_part_of_PBE0's_value_kJ_per_mol": 9.8}, "barrier": {"path": "One step, in the reactant's spin, in which one molecule of the co-reactant binds to the centre, and passes a hydrogen to the leaving ligand's donor atom. No other mechanism was searched, and one may be faster. Any complex of the two reactants isn't calculated here. Where a Lewis acid meets a base such as NH3 or H2O, the barrier from their complex can be higher by 100 kJ/mol or more.", "no_result": "In 32 tries the learned potential OrbMol-v2 found no saddle point that joins these reactants and products. That doesn't show that there is none."}, "species": [{"species": "Co(acac)(cod)", "name": "(acetylacetonato)(1,5-cyclooctadiene)cobalt", "formula": "C13H19CoO2", "spin": "triplet", "⟨S²⟩_in_ωB97M-V": 2.059, "spins_tried": ["singlet", "triplet"], "electronic_energies_of_other_low_spins_over_this_one_kJ_per_mol": {"singlet": {"ωB97M-V": 9.7, "PBE0-D3(BJ)": 16.1, "r²SCAN-D4": -14.5, "ωB97M(2)": -101.7}}, "starts_relaxed": {"by the learned potential": 98, "by DFT, until clearly higher": 3}, "in_PBE0-D3(BJ)": {"bonds_to_the_centre": [{"ligand": "acac", "count": 1, "binds": "by 2 of its 2 possible donor atoms", "distances_Å": {"Co–O": [1.951, 1.996]}, "sum_of_those_bonds'_orders": 0.49, "ligand's_intrinsic_charge_e": -0.71}, {"ligand": "cod", "count": 1, "binds": "by 4 of its 4 possible donor atoms", "distances_Å": {"Co–C": [2.037, 2.068, 2.205, 2.216]}, "sum_of_those_bonds'_orders": 1.28, "ligand's_intrinsic_charge_e": -0.33}], "angles_degrees": {"O–Co–O": [95], "O–Co–cod": [120, 139]}, "centre's_charge_e": {"intrinsic": 1.05, "Bader": 0.95}, "centre's_intrinsic_spin_population": 2.07, "dipole_moment_D": 0.44, "highest_filled_level_eV": -5.17, "orbital_gap_eV": 4.33, "zero_point_energy_kJ_per_mol": 773.7, "entropy_at_298_K_J_per_mol_K": 561, "strongest_harmonic_infrared_bands_[cm⁻¹,km/mol]": [[1451, 170], [1513, 158], [1567, 355], [1649, 613], [3017, 103]], "atoms_Å": "Co 0.000 0.000 0.000; C -0.385 2.909 -3.085; C -0.637 2.140 -1.817; O 0.148 1.176 -1.606; C -1.703 2.542 -0.996; C -2.099 1.935 0.201; C -3.296 2.479 0.927; O -1.534 0.944 0.750; H -0.460 2.228 -3.935; H 0.637 3.293 -3.072; H -1.080 3.735 -3.222; H -2.284 3.389 -1.330; H -2.999 2.772 1.936; H -4.040 1.687 1.030; H -3.743 3.331 0.420; C 2.949 0.034 -0.198; C 2.566 -1.384 -0.648; C 1.078 -1.551 -0.843; C 0.189 -2.025 0.115; C 0.543 -2.381 1.537; C 1.535 -1.408 2.195; C 1.323 0.023 1.777; C 1.967 0.651 0.755; H 3.957 0.034 0.235; H 2.992 0.679 -1.078; H 2.934 -2.126 0.061; H 3.074 -1.597 -1.591; H 0.741 -1.573 -1.875; H -0.750 -2.444 -0.241; H -0.383 -2.387 2.118; H 0.939 -3.403 1.595; H 1.430 -1.478 3.279; H 2.560 -1.704 1.974; H 0.724 0.639 2.443; H 1.856 1.729 0.683"}}, {"species": "NH3", "name": "ammonia", "formula": "H3N", "smiles": "N", "spin": "singlet"}, {"species": "Co(NH2)(cod)", "name": "amido(1,5-cyclooctadiene)cobalt", "formula": "C8H14CoN", "spin": "triplet", "⟨S²⟩_in_ωB97M-V": 2.072, "spins_tried": ["singlet", "triplet"], "electronic_energies_of_other_low_spins_over_this_one_kJ_per_mol": {"broken-symmetry singlet (a mixture of spins, with ⟨S²⟩ = 0.62 in ωB97M-V)": {"ωB97M-V": 45.7, "PBE0-D3(BJ)": 44.2, "r²SCAN-D4": 25.6, "ωB97M(2)": -20.9}}, "starts_relaxed": {"by the learned potential": 98, "by DFT, until clearly higher": 2}, "in_PBE0-D3(BJ)": {"bonds_to_the_centre": [{"ligand": "NH2", "count": 1, "distances_Å": {"Co–N": 1.838}, "bond_order": 0.62, "relaxed_force_constant_N_per_m": 289, "ligand's_intrinsic_charge_e": -0.61}, {"ligand": "cod", "count": 1, "binds": "by 4 of its 4 possible donor atoms", "distances_Å": {"Co–C": [2.007, 2.032, 2.274, 2.301]}, "sum_of_those_bonds'_orders": 1.23, "ligand's_intrinsic_charge_e": -0.37}], "angles_degrees": {"N–Co–cod": [145]}, "centre's_charge_e": {"intrinsic": 0.98, "Bader": 0.83}, "centre's_intrinsic_spin_population": 2.13, "dipole_moment_D": 2.17, "highest_filled_level_eV": -5.15, "orbital_gap_eV": 4.27, "zero_point_energy_kJ_per_mol": 542.4, "entropy_at_298_K_J_per_mol_K": 435, "strongest_harmonic_infrared_bands_[cm⁻¹,km/mol]": [[400, 102], [611, 40], [636, 61], [3011, 52], [3067, 65]], "atoms_Å": "Co 0.000 0.000 0.000; N -1.255 -0.218 1.324; H -2.138 0.270 1.385; H -1.176 -0.814 2.135; C 2.687 0.622 -1.136; C 2.966 0.220 0.321; C 1.956 -0.730 0.902; C 1.408 -1.799 0.275; C 1.755 -2.260 -1.113; C 0.831 -1.680 -2.199; C 0.398 -0.259 -1.950; C 1.211 0.764 -1.441; H 3.186 1.573 -1.333; H 3.141 -0.094 -1.823; H 3.975 -0.200 0.410; H 2.964 1.121 0.940; H 1.729 -0.598 1.956; H 0.748 -2.438 0.853; H 1.693 -3.350 -1.148; H 2.793 -2.011 -1.328; H -0.069 -2.296 -2.264; H 1.326 -1.768 -3.175; H -0.488 0.045 -2.505; H 0.868 1.780 -1.626"}}, {"species": "Hacac", "name": "acetylacetone (enol)", "formula": "C5H8O2", "smiles": "CC(=O)/C=C(/C)O", "spin": "singlet"}], "notes_on_the_results": {"doubts": ["The methods disagree on the spin of Co(acac)(cod): the singlet is lower in r²SCAN-D4 and ωB97M(2). Every value is for the triplet.", "The methods disagree on the spin of Co(NH2)(cod): the broken-symmetry singlet (a mixture of spins, with ⟨S²⟩ = 0.62 in ωB97M-V) is lower in ωB97M(2). Every value is for the triplet."]}, "run_times": ["search over shapes, conformers and spins, with the learned potential OrbMol-v2, 4 runs (4 to 35 atoms): 11 to 680 s each on 4 vCPUs (AMD EPYC).", "PBE0-D3(BJ) relaxations and vibrations, in the DFT code (35 atoms): 2,322 s on 16 vCPUs (AMD EPYC).", "single points in four functionals, with PBE0's charges and bond orders, in the DFT code, 2 runs (35 atoms): 525 to 571 s each on 16 vCPUs (AMD EPYC).", "PBE0-D3(BJ) relaxations and vibrations, in the DFT code, 2 runs (4 to 15 atoms): 7 to 47 s each on 4 vCPUs (AMD EPYC).", "single points in four functionals, with PBE0's charges and bond orders, in the DFT code, 2 runs (4 to 15 atoms): 15 to 66 s each on 4 vCPUs (AMD EPYC).", "PBE0-D3(BJ) relaxations and vibrations, in the DFT code (24 atoms): 1,070 s on 8 vCPUs (AMD EPYC).", "single points in four functionals, with PBE0's charges and bond orders, in the DFT code, 2 runs (24 atoms): 548 to 562 s each on 8 vCPUs (AMD EPYC).", "search for the saddle point, with the learned potential OrbMol-v2 (39 atoms): 2,010 s on 4 vCPUs (AMD EPYC)."]}